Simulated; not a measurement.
{"formula": "Cu2SiS3", "space_group": "Imm2", "property": "refractive index and optical absorption", "method": {"name": "r²SCAN by independent particles, moved to HSE06's gap, without excitons, local fields, phonons or spin–orbit coupling", "program": "dft", "known_error": "In our tests on 54 crystals with direct gaps over 1.2 eV, it missed the refractive index measured below the gap by 3% on average, while Abbe numbers were about a quarter too high, and absorption near the edge was often only half the measured."}, "notes": ["The onsets share the error of HSE06's gap. In our tests on 80 compounds of Cu or Ag, HSE06 missed the measured gap by 0.35 eV on average, and was usually too narrow.", "Coordinates of k are in the reciprocal axes of the conventional cell.", "The remaining notes are on the crystal's structure and ground state.", "r²SCAN puts Cu's and Ag's filled d levels too high, so such a compound's gap is typically 0.6 to 1.1 eV too narrow, and can close."], "caution": "Some of these results are doubtful; see the notes after them.", "structure": {"cell": {"a": 3.634, "b": 10.918, "c": 5.274}, "sites": [["Cu", "4d", 0, 0.3368, 0], ["Si", "2a", 0, 0, 0.032], ["S", "2b", 0, 0.5, 0.2756], ["S", "4d", 0, 0.1629, 0.242]], "relaxed_in": "r²SCAN", "starting_structure": "a calculated one from the Open Quantum Materials Database"}, "values": {"refractive_index_at_long_wavelengths": 2.75, "electronic_permittivity": 7.55, "refractive_index_at_589_nm": 3.05, "refractive_index_at_589_nm_by_polarisation": {"along a": 2.95, "along b": 2.94, "along c": 3.24}, "birefringence_at_long_wavelengths": 0.038, "birefringence_at_589_nm": 0.301, "abbe_number": null, "onset_of_direct_absorption_at_1_per_μm_eV": 1.37, "onset_above_band_gap_eV": 0.22, "onset_of_direct_absorption_at_10_per_μm_eV": 2.29, "direct_absorption_at_589_nm_per_μm": 6.2, "efficiency_of_an_ideal_solar_cell_0.5_μm_thick_by_direct_absorption_percent": 26.7}, "ground_state": {"method": "r²SCAN", "program": "dft", "energy_above_hull_meV_per_atom": 17, "magnetic_order": "none"}, "notes_on_the_results": {"notes": ["Every transition is moved up by 0.73 eV, which makes the least direct gap 1.17 eV, as in HSE06. The band gap in HSE06 is 1.15 eV, and without phonons nothing is absorbed between the two.", "The transition across r²SCAN's least direct gap, at the zone-boundary point k = (0, 1, 0), is forbidden or nearly so: its Kane energy 2|p|²/m is under 0.01 eV. No transition at that point up to 3.0 eV higher has a mean Kane energy of 1 eV.", "Some polarisation reaches 1 per μm at 1.28 eV, and at 1.70 eV all of them do, a spread of 0.42 eV. By axis, it is first reached at 1.28 eV along a, 1.67 eV along b and 1.70 eV along c.", "Up to 8 eV, the mean ε₂, smoothed, has peaks of 2.4 at 2.3 eV, 9.6 at 4.7 eV, 9.9 at 5.2 eV and 7.8 at 7.0 eV.", "Light of 589 nm lies above the direct gap, so the index there is the real part of a complex one, which we haven't tested and which can change fast with the wavelength. The mean index doesn't rise from 656 nm to 486, where it is 2.97 and 2.84, so it has no Abbe number.", "Sunlight (AM1.5G) offers 42.6 mA/cm² above the band gap of 1.15 eV, of which a film 500 nm thick on a mirror, with no reflection at its front, absorbs 34.1. With only the radiative loss of a perfect absorber with that gap, a film's efficiency would be 26.7%. That is as uncertain as the absorption near the edge.", "The shift exceeds the gap that it corrects, so the strength of the absorption near the edge is uncertain.", "The remaining notes are on the crystal's structure and ground state.", "Another structure of this formula, one from the Materials Project in space group Cc, lies 11 meV per atom below the crystal."]}, "run_times": {"this_property": ["HSE06 single point with band energies (6 atoms, 135 k-points, bands at 3 k-points): 20 s on 16 vCPUs (AMD EPYC).", "r²SCAN single point with independent-particle optics, 2 runs (6 atoms, 320 k-points): 16 s (1 k-point for the optics, 8 empty bands) and 3.5 min (22 empty bands) on 4 vCPUs (AMD EPYC).", "Together these used 20 vCPU-minutes."]}}